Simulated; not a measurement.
{"fragment": "SiH2CH3", "formula": "SiCH5", "face": "TaSi₂(10-12)", "about": "Part of a network of reactions for the thermal atomic layer deposition of TaSi2 on itself. The slab was cut from the crystal at rev-vdW-DF2's lattice (a = 4.800, c = 6.586 Å), and is 7.6 Å thick, with its lowest 52% of atoms held and Si outermost. In rev-vdW-DF2 it had the lowest surface energy of 24 endings of 6 low-index faces that aren't polar, each in its smallest cell, at chemical potentials midway between those of the film's equilibria with its two neighbouring solids. In rev-vdW-DF2's tests of this slab with Cl, CO and an adatom, a finer k-mesh than the energies' moved an energy of adsorption by up to 0.009 eV (0.6%), a wider cell (where the site was the same) by 0.01 eV (0.7%), and more held layers by 0.06 eV (3.8%), where the percentages are of those energies' mean size.", "method": "Plane-wave PAW DFT. rev-vdW-DF2 made the structures and vibrations, from starts that learned potentials proposed, and r²SCAN+rVV10, optB88-vdW and RPBE are single points on those structures. optB88-vdW is close kin to rev-vdW-DF2, so their agreement shows little, and RPBE has no dispersion, so it binds large fragments too weakly. A star marks what is adsorbed. Each fragment is alone in its cell on a clean face, where a film that grows is crowded and rough. Energies are electronic, with no zero-point energy unless they say so. The slab is Ta27Si60, with its lowest 45 atoms held, in a cell of 1.53 nm² by 25 Å, with a dipole correction. Its k-mesh is 2×2 shifted for structures and 3×3 shifted for energies, which are extrapolated from a Gaussian smearing of 0.2 eV. Each energy had a search for lower electronic states. rev-vdW-DF2's also tested for a magnet, and the other methods have spin only where it found one. Free molecules and solids were relaxed in rev-vdW-DF2 too, in cells and meshes of their own, and each method has one cutoff for them and the slab. Atoms count as bonded within 1.22 times the sum of their covalent radii plus 0.1 Å, and hollows of different stacking aren't told apart. Wavenumbers are with the slab held still, so by the reduced mass the stretch of a bond to one of its atoms is too low, by up to about half where that atom is much the lighter.", "search": "The learned potential PET-MAD relaxed 40 starts, which were made by docking it at random sites. It then tried 16 changes to the lowest. Another learned potential relaxed 96 more starts. DFT relaxed 5 of the proposed structures.", "known_errors": ["Against 9 binding energies of H, O and small molecules on Ru, Rh and Ir, derived from measurements, the mean absolute error was 0.33 eV (29% of the mean size) in rev-vdW-DF2, 0.49 (43%) in r²SCAN+rVV10, 0.33 (29%) in optB88-vdW and 0.29 (25%) in RPBE. In rev-vdW-DF2, all of them were too strong. RPBE's error is mostly that of NH₃ and two alkanes, which it binds too weakly or not at all. In rev-vdW-DF2, 7 differences between them of over 0.2 eV (0.61 on average) were 25% off, and 100% had the right sign. So rev-vdW-DF2 missed our pass mark (0.2 eV and 25%, with differences under 50% off and 85% right in sign). Trends between faces are barely tested. No measured case had a halogen, a precursor or a large ligand, or was on Mo or a compound.", "A random 75 early fragments were searched again, about three times as hard and from another seed. In rev-vdW-DF2 that found a state over 0.1 eV lower (3% of a mean formation energy) in 6 of them, by at most 0.8 eV. The larger ones among them had had about 50 to 65 starts on PET-MAD, where later ones have 112."], "first_starts_that_became_something_else_on_PET-MAD": {"SiHCH3* + H*": 2}, "formation_energy_eV": {"reaction": "CH4(g) + SiH4(g) → SiH2CH3* + 1.5 H2(g)", "rev-vdW-DF2": -0.83, "r²SCAN+rVV10": -0.9, "optB88-vdW": -0.62, "RPBE": -0.04, "range": "0.86 eV, 144% of their mean size (0.28 eV without RPBE)", "signs": "agree"}, "in_rev-vdW-DF2": {"bonded": "Si to 2 Si and 2 Ta; H to 1 Ta (×2)", "bonds_to_the_slab_Å": {"Si5–Si(s)": [2.46, 2.54], "Si5–Ta(s)": [2.63, 2.7], "H6–Ta(s)": [1.9], "H7–Ta(s)": [1.86]}, "own_bonds_Å": {"C1–H2": 1.1, "C1–H3": 1.1, "C1–H4": 1.1, "C1–Si5": 1.89, "Si5–H6": 1.75, "Si5–H7": 1.75}, "bader_charge_e": -0.41, "bader_charges_e": {"C1": -0.69, "H2": 0.03, "H3": 0.03, "H4": 0.03, "Si5": 1.25, "H6": -0.54, "H7": -0.52}, "work_function_eV": {"clean": 4.94, "with_it": 4.67}, "d_band_centre_of_the_bonded_atoms_when_clean_eV": 0.59, "largest_move_of_a_slab_atom_Å": 0.16, "wavenumbers_cm-1": "94 113 144 218 234 263 556 592 682 757 764 981 1059 1223 1397 1398 1469 1526 2943 3023 3032", "poses_and_their_eV_above_it_on_the_structures_mesh": [["Si to 2 Si and 2 Ta; H to 1 Ta (×2)", 0.0], ["Si to 1 Si and 1 Ta; H to 1 Ta", 0.11], ["Si to 1 Si and 2 Ta; H to 1 Ta", 0.45]], "structure_Å": "C1 0.00 0.00 2.40; H2 -0.45 -0.91 2.83; H3 0.98 0.16 2.87; H4 -0.65 0.86 2.63; Si5 0.21 -0.18 0.53; H6 0.88 -1.79 0.67; H7 -1.40 -0.85 0.41; Ta(s) -1.57 -0.66 -1.44; Ta(s) 1.41 -1.81 -1.15; Si(s) -0.67 1.89 -0.64; Si(s) 2.29 0.76 -0.39"}, "run_times": ["a search for a fragment's poses with the learned potential PET-MAD (94 atoms): 200 s on 16 vCPUs (AMD EPYC).", "relaxations with a learned potential, and not DFT (94 atoms): 14 s on one shared H100.", "rev-vdW-DF2 relaxation of a slab, 6 runs (87 to 94 atoms): 36 to 444 s each on 16 vCPUs (AMD EPYC).", "rev-vdW-DF2 single point on a slab, with a search for lower electronic states, 3 runs (87 to 94 atoms): 24 to 646 s each on 16 vCPUs (AMD EPYC, Intel Xeon).", "r²SCAN+rVV10 single point on a slab, with a search for lower electronic states, 2 runs (87 to 94 atoms): 135 to 219 s each on 16 vCPUs (AMD EPYC).", "optB88-vdW single point on a slab, with a search for lower electronic states, 2 runs (87 to 94 atoms): 43 to 138 s each on 16 vCPUs (AMD EPYC).", "RPBE single point on a slab, with a search for lower electronic states, 2 runs (87 to 94 atoms): 48 to 173 s each on 16 vCPUs (AMD EPYC, Intel Xeon).", "rev-vdW-DF2 force constants of an adsorbate by finite differences in the DFT code, 2 runs (94 atoms): 492 to 792 s each on 16 vCPUs (AMD EPYC, Intel Xeon)."]}